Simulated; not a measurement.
{"material": "amorphous Zr₀.₈Ti₀.₂O₁.₂₂N₀.₅₂ on GaN", "family": "amorphous insulators on GaN and silicon carbide", "design": {"channel": "GaN", "host": "Zr", "guest": "Ti", "share": 0.2, "nitrogen": 0.3}, "what": "one periodic stack of amorphous Zr₀.₈Ti₀.₂O₁.₂₂N₀.₅₂ and GaN(0001), with two interfaces", "formula": "Ga120Ti8Zr32H18N144O53", "method": "Quenched from the melt with the learned potential PET-MAD, and partly relaxed in r²SCAN with the channel's inner planes held. The barriers use this stack's line-up, HSE06 edges for the channel, and dielectric-dependent PBE0 edges for the vibrating glass. The channel is two mirrored halves, whose backs are capped with hydrogen and face each other across a gap.", "check_against_measurements": {"summary": "Barriers for holes were compared with 18 photoemission values from three groups, mostly of simple oxides on GaN. A change of insulator within one group's values was 0.63 eV off, against 1.03 eV for predicting no change, but among the metal oxides alone it was hardly better than predicting no change. Barriers for electrons failed the same check (1.6 eV off, no better than no change), and oxynitrides, the interface's own dipole and the other properties are unchecked.", "properties": {"barrier for holes": {"bar": "missed, with an error in a change of 0.63 eV, where 0.5 was allowed and predicting no change gives 1.03", "least_change_taken_as_resolved": "0.65 eV"}}, "failed": {"barrier for electrons": "an error in a change of 1.63 eV, against a bar of 0.50 and 1.60 for predicting no change"}}, "known_limit": "Against 12 measured cases on GaN and SiC, ten of this method's conduction edges were within about 0.8 eV, as often high as low. MgO's was about 3 eV too low, and that of an oxide of Al and Ti 1.5 eV too high. So a change in the barrier for electrons between insulators was no better than predicting none.", "caveats": ["By our own rule, a cell is partly crystallised if its cations' strongest Bragg peak is over half a perfect crystal's. Glassy ones have 0.15 to 0.4 of it, and some lie between.", "The hybrid's gaps of these glasses can miss those of real films by about 2 eV either way. Silica's is 9.9 eV against a measured 8.9 (Afanas'ev and Stesmans, 2000), and MgO's barriers on GaN are 2.3 eV for holes and 0.1 for electrons, against a measured 1.2 and 2.8 (Supardan and colleagues, 2019)."], "against_photoemission": "This very pair wasn't compared. In the check's ZrO₂ on GaN, the insulator's conduction edge over the channel's valence edge is 0.32 eV below one group's measured value, and the barrier for holes is 0.75 eV above one group's measured value. Nitrogen moves the valence edge, and this design may miss by another amount.", "quench_ps": 13.8, "partly_crystallised": false, "strongest_bragg_peak_of_the_cations": 0.397, "barriers_ev": {"electrons": 0.605, "holes": 0.025}, "r2scan_gap_at_one_k_point_ev": 2.042, "largest_force_left_ev_angstrom": 0.047, "structure_from_learned_potential": {"lattice_angstrom": [[9.567, 5.524, 0.0], [-9.567, 5.524, 0.0], [0.0, 0.0, 44.602]], "sites_fractional": [["Ga", 0.0018, 0.5018, 0.6284], ["Ga", 0.1704, 0.8388, 0.6266], ["Ga", 0.0035, 0.0041, 0.6297], ["Ga", 0.1708, 0.3385, 0.6295], ["Ga", 0.339, 0.6714, 0.6287], ["Ga", 0.3374, 0.1756, 0.6291], ["Ga", 0.5027, 0.5063, 0.6301], ["Ga", 0.6691, 0.8372, 0.631], ["Ga", 0.4996, 0.0037, 0.6267], ["Ga", 0.6723, 0.3373, 0.6298], ["Ga", 0.8363, 0.6719, 0.6306], ["Ga", 0.8362, 0.1716, 0.6285], ["N", 0.1703, 0.6699, 0.6152], ["N", 0.3344, 0.0074, 0.6141], ["N", 0.1683, 0.1701, 0.615], ["N", 0.3364, 0.5037, 0.6144], ["N", 0.5042, 0.8379, 0.6142], ["N", 0.5051, 0.3391, 0.6157], ["N", 0.6701, 0.6717, 0.6153], ["N", 0.8365, 0.0037, 0.6157], ["N", 0.6697, 0.1715, 0.6143], ["N", 0.8366, 0.5053, 0.6148], ["N", 0.0017, 0.8369, 0.6146], ["N", 0.0033, 0.3364, 0.615], ["Ga", 0.1674, 0.6666, 0.5708], ["Ga", 0.3336, 0.0015, 0.5703], ["Ga", 0.1667, 0.1669, 0.5711], ["Ga", 0.334, 0.5003, 0.5709], ["Ga", 0.5011, 0.8335, 0.5707], ["Ga", 0.501, 0.3344, 0.5713], ["Ga", 0.6671, 0.6674, 0.5715], ["Ga", 0.8335, 0.9999, 0.5714], ["Ga", 0.6675, 0.1679, 0.5706], ["Ga", 0.8335, 0.501, 0.5711], ["Ga", 0.9992, 0.8334, 0.5708], ["Ga", 0.0007, 0.3336, 0.5709], ["N", 0.0, 0.5, 0.5565], ["N", 0.1667, 0.8333, 0.5565], ["N", 0.0, 0.0, 0.5565], ["N", 0.1667, 0.3333, 0.5565], ["N", 0.3333, 0.6667, 0.5565], ["N", 0.3333, 0.1667, 0.5565], ["N", 0.5, 0.5, 0.5565], ["N", 0.6667, 0.8333, 0.5565], ["N", 0.5, 0.0, 0.5565], ["N", 0.6667, 0.3333, 0.5565], ["N", 0.8333, 0.6667, 0.5565], ["N", 0.8333, 0.1667, 0.5565], ["Ga", 0.0, 0.5, 0.5126], ["Ga", 0.1667, 0.8333, 0.5126], ["Ga", 0.0, 0.0, 0.5126], ["Ga", 0.1667, 0.3333, 0.5126], ["Ga", 0.3333, 0.6667, 0.5126], ["Ga", 0.3333, 0.1667, 0.5126], ["Ga", 0.5, 0.5, 0.5126], ["Ga", 0.6667, 0.8333, 0.5126], ["Ga", 0.5, 0.0, 0.5126], ["Ga", 0.6667, 0.3333, 0.5126], ["Ga", 0.8333, 0.6667, 0.5126], ["Ga", 0.8333, 0.1667, 0.5126], ["N", 0.1667, 0.6667, 0.4983], ["N", 0.3333, 1.0, 0.4983], ["N", 0.1667, 0.1667, 0.4983], ["N", 0.3333, 0.5, 0.4983], ["N", 0.5, 0.8333, 0.4983], ["N", 0.5, 0.3333, 0.4983], ["N", 0.6667, 0.6667, 0.4983], ["N", 0.8333, 1.0, 0.4983], ["N", 0.6667, 0.1667, 0.4983], ["N", 0.8333, 0.5, 0.4983], ["N", 0.0, 0.8333, 0.4983], ["N", 1.0, 0.3333, 0.4983], ["Ga", 0.1667, 0.6667, 0.4544], ["Ga", 0.3333, 1.0, 0.4544], ["Ga", 0.1667, 0.1667, 0.4544], ["Ga", 0.3333, 0.5, 0.4544], ["Ga", 0.5, 0.8333, 0.4544], ["Ga", 0.5, 0.3333, 0.4544], ["Ga", 0.6667, 0.6667, 0.4544], ["Ga", 0.8333, 1.0, 0.4544], ["Ga", 0.6667, 0.1667, 0.4544], ["Ga", 0.8333, 0.5, 0.4544], ["Ga", 0.0, 0.8333, 0.4544], ["Ga", 1.0, 0.3333, 0.4544], ["N", 0.0, 0.5, 0.44], ["N", 0.1667, 0.8333, 0.44], ["N", 0.0, 0.0, 0.44], ["N", 0.1667, 0.3333, 0.44], ["N", 0.3333, 0.6667, 0.44], ["N", 0.3333, 0.1667, 0.44], ["N", 0.5, 0.5, 0.44], ["N", 0.6667, 0.8333, 0.44], ["N", 0.5, 0.0, 0.44], ["N", 0.6667, 0.3333, 0.44], ["N", 0.8333, 0.6667, 0.44], ["N", 0.8333, 0.1667, 0.44], ["Ga", 0.0, 0.5, 0.3961], ["Ga", 0.1667, 0.8333, 0.3961], ["Ga", 0.0, 0.0, 0.3961], ["Ga", 0.1667, 0.3333, 0.3961], ["Ga", 0.3333, 0.6667, 0.3961], ["Ga", 0.3333, 0.1667, 0.3961], ["Ga", 0.5, 0.5, 0.3961], ["Ga", 0.6667, 0.8333, 0.3961], ["Ga", 0.5, 0.0, 0.3961], ["Ga", 0.6667, 0.3333, 0.3961], ["Ga", 0.8333, 0.6667, 0.3961], ["Ga", 0.8333, 0.1667, 0.3961], ["N", 0.1667, 0.6667, 0.3818], ["N", 0.3333, 1.0, 0.3818], ["N", 0.1667, 0.1667, 0.3818], ["N", 0.3333, 0.5, 0.3818], ["N", 0.5, 0.8333, 0.3818], ["N", 0.5, 0.3333, 0.3818], ["N", 0.6667, 0.6667, 0.3818], ["N", 0.8333, 1.0, 0.3818], ["N", 0.6667, 0.1667, 0.3818], ["N", 0.8333, 0.5, 0.3818], ["N", 0.0, 0.8333, 0.3818], ["N", 1.0, 0.3333, 0.3818], ["H", 0.3333, 1.0, 0.3589], ["H", 0.1667, 0.1667, 0.3589], ["H", 0.3333, 0.5, 0.3589], ["H", 0.5, 0.8333, 0.3589], ["H", 0.6667, 0.6667, 0.3589], ["H", 0.6667, 0.1667, 0.3589], ["H", 0.8333, 0.5, 0.3589], ["H", 0.0, 0.8333, 0.3589], ["H", 1.0, 0.3333, 0.3589], ["Ga", 0.0032, 0.5005, 0.9995], ["Ga", 0.1679, 0.8344, 0.9981], ["Ga", 0.9997, 0.997, 0.9997], ["Ga", 0.1677, 0.3343, 0.0011], ["Ga", 0.3313, 0.6686, 0.9986], ["Ga", 0.3342, 0.1677, 0.0022], ["Ga", 0.5028, 0.4999, 0.003], ["Ga", 0.6666, 0.8298, 0.9995], ["Ga", 0.5006, 0.0017, 0.0014], ["Ga", 0.6709, 0.3333, 0.0015], ["Ga", 0.8361, 0.6665, 0.0004], ["Ga", 0.8371, 0.1682, 0.9992], ["N", 0.166, 0.6682, 0.0141], ["N", 0.3325, 0.9992, 0.0146], ["N", 0.1646, 0.1655, 0.0145], ["N", 0.3349, 0.5032, 0.0142], ["N", 0.5007, 0.8331, 0.0132], ["N", 0.5035, 0.3325, 0.0153], ["N", 0.6704, 0.6669, 0.0149], ["N", 0.833, 0.999, 0.0138], ["N", 0.6698, 0.1663, 0.015], ["N", 0.837, 0.5013, 0.0145], ["N", 0.0016, 0.8323, 0.0142], ["N", 0.0016, 0.3344, 0.0144], ["Ga", 0.1665, 0.667, 0.0578], ["Ga", 0.3326, 0.9991, 0.0584], ["Ga", 0.1656, 0.1661, 0.0584], ["Ga", 0.3332, 0.501, 0.0582], ["Ga", 0.5001, 0.8329, 0.0577], ["Ga", 0.5008, 0.333, 0.0589], ["Ga", 0.668, 0.6675, 0.0586], ["Ga", 0.8333, 0.0, 0.0577], ["Ga", 0.6676, 0.1666, 0.0585], ["Ga", 0.8344, 0.5005, 0.0583], ["Ga", 0.0007, 0.8332, 0.0579], ["Ga", 0.9998, 0.3336, 0.0582], ["N", 0.0, 0.5, 0.0726], ["N", 0.1667, 0.8333, 0.0726], ["N", 0.0, 0.0, 0.0726], ["N", 0.1667, 0.3333, 0.0726], ["N", 0.3333, 0.6667, 0.0726], ["N", 0.3333, 0.1667, 0.0726], ["N", 0.5, 0.5, 0.0726], ["N", 0.6667, 0.8333, 0.0726], ["N", 0.5, 0.0, 0.0726], ["N", 0.6667, 0.3333, 0.0726], ["N", 0.8333, 0.6667, 0.0726], ["N", 0.8333, 0.1667, 0.0726], ["Ga", 0.0, 0.5, 0.1165], ["Ga", 0.1667, 0.8333, 0.1165], ["Ga", 0.0, 0.0, 0.1165], ["Ga", 0.1667, 0.3333, 0.1165], ["Ga", 0.3333, 0.6667, 0.1165], ["Ga", 0.3333, 0.1667, 0.1165], ["Ga", 0.5, 0.5, 0.1165], ["Ga", 0.6667, 0.8333, 0.1165], ["Ga", 0.5, 0.0, 0.1165], ["Ga", 0.6667, 0.3333, 0.1165], ["Ga", 0.8333, 0.6667, 0.1165], ["Ga", 0.8333, 0.1667, 0.1165], ["N", 0.1667, 0.6667, 0.1308], ["N", 0.3333, 1.0, 0.1308], ["N", 0.1667, 0.1667, 0.1308], ["N", 0.3333, 0.5, 0.1308], ["N", 0.5, 0.8333, 0.1308], ["N", 0.5, 0.3333, 0.1308], ["N", 0.6667, 0.6667, 0.1308], ["N", 0.8333, 1.0, 0.1308], ["N", 0.6667, 0.1667, 0.1308], ["N", 0.8333, 0.5, 0.1308], ["N", 0.0, 0.8333, 0.1308], ["N", 1.0, 0.3333, 0.1308], ["Ga", 0.1667, 0.6667, 0.1747], ["Ga", 0.3333, 1.0, 0.1747], ["Ga", 0.1667, 0.1667, 0.1747], ["Ga", 0.3333, 0.5, 0.1747], ["Ga", 0.5, 0.8333, 0.1747], ["Ga", 0.5, 0.3333, 0.1747], ["Ga", 0.6667, 0.6667, 0.1747], ["Ga", 0.8333, 1.0, 0.1747], ["Ga", 0.6667, 0.1667, 0.1747], ["Ga", 0.8333, 0.5, 0.1747], ["Ga", 0.0, 0.8333, 0.1747], ["Ga", 1.0, 0.3333, 0.1747], ["N", 0.0, 0.5, 0.189], ["N", 0.1667, 0.8333, 0.189], ["N", 0.0, 0.0, 0.189], ["N", 0.1667, 0.3333, 0.189], ["N", 0.3333, 0.6667, 0.189], ["N", 0.3333, 0.1667, 0.189], ["N", 0.5, 0.5, 0.189], ["N", 0.6667, 0.8333, 0.189], ["N", 0.5, 0.0, 0.189], ["N", 0.6667, 0.3333, 0.189], ["N", 0.8333, 0.6667, 0.189], ["N", 0.8333, 0.1667, 0.189], ["Ga", 0.0, 0.5, 0.2329], ["Ga", 0.1667, 0.8333, 0.2329], ["Ga", 0.0, 0.0, 0.2329], ["Ga", 0.1667, 0.3333, 0.2329], ["Ga", 0.3333, 0.6667, 0.2329], ["Ga", 0.3333, 0.1667, 0.2329], ["Ga", 0.5, 0.5, 0.2329], ["Ga", 0.6667, 0.8333, 0.2329], ["Ga", 0.5, 0.0, 0.2329], ["Ga", 0.6667, 0.3333, 0.2329], ["Ga", 0.8333, 0.6667, 0.2329], ["Ga", 0.8333, 0.1667, 0.2329], ["N", 0.1667, 0.6667, 0.2473], ["N", 0.3333, 1.0, 0.2473], ["N", 0.1667, 0.1667, 0.2473], ["N", 0.3333, 0.5, 0.2473], ["N", 0.5, 0.8333, 0.2473], ["N", 0.5, 0.3333, 0.2473], ["N", 0.6667, 0.6667, 0.2473], ["N", 0.8333, 1.0, 0.2473], ["N", 0.6667, 0.1667, 0.2473], ["N", 0.8333, 0.5, 0.2473], ["N", 0.0, 0.8333, 0.2473], ["N", 1.0, 0.3333, 0.2473], ["H", 0.3333, 1.0, 0.2701], ["H", 0.1667, 0.1667, 0.2701], ["H", 0.3333, 0.5, 0.2701], ["H", 0.5, 0.8333, 0.2701], ["H", 0.6667, 0.6667, 0.2701], ["H", 0.6667, 0.1667, 0.2701], ["H", 0.8333, 0.5, 0.2701], ["H", 0.0, 0.8333, 0.2701], ["H", 1.0, 0.3333, 0.2701], ["O", 0.6647, 0.0146, 0.9122], ["Zr", 0.3401, 0.0491, 0.929], ["Zr", 0.1831, 0.8636, 0.8697], ["O", 0.4961, 0.012, 0.6676], ["Zr", 0.826, 0.9868, 0.9329], ["O", 0.8372, 0.6527, 0.9573], ["O", 0.5096, 0.4944, 0.9616], ["Zr", 0.6633, 0.3145, 0.8776], ["O", 0.3688, 0.6815, 0.6699], ["O", 0.8579, 0.1736, 0.7771], ["O", 0.1524, 0.5425, 0.9031], ["O", 0.7906, 0.6049, 0.7805], ["Ti", 0.0464, 0.9377, 0.8185], ["N", 0.3256, 0.8809, 0.9036], ["Zr", 0.3448, 0.3527, 0.9351], ["N", 0.5023, 0.5025, 0.7989], ["O", 0.1906, 0.3679, 0.7764], ["Zr", 0.6772, 0.486, 0.8161], ["O", 0.3295, 0.2082, 0.904], ["O", 0.9984, 0.5008, 0.6706], ["O", 0.6799, 0.678, 0.7201], ["N", 0.1677, 0.848, 0.955], ["Zr", 0.1567, 0.1699, 0.8782], ["Zr", 0.8248, 0.8178, 0.8646], ["O", 0.3734, 0.9253, 0.8414], ["N", 0.3709, 0.1802, 0.7877], ["Zr", 0.0255, 0.6735, 0.6928], ["Zr", 0.5345, 0.2033, 0.7485], ["O", 0.6948, 0.3545, 0.6716], ["O", 0.6748, 0.9678, 0.8072], ["N", 0.1379, 0.6617, 0.8511], ["Zr", 0.0268, 0.3373, 0.9271], ["O", 0.3089, 0.6959, 0.7761], ["O", 0.6997, 0.4876, 0.9107], ["O", 0.9124, 0.2761, 0.8297], ["O", 0.8376, 0.0051, 0.7307], ["Zr", 0.3491, 0.8542, 0.7432], ["O", 0.0019, 0.5084, 0.7801], ["O", 0.1759, 0.1634, 0.7263], ["N", 0.023, 0.3453, 0.7265], ["N", 0.8484, 0.6831, 0.6737], ["Ti", 0.6667, 0.1518, 0.9389], ["N", 0.8217, 0.8111, 0.91], ["N", 0.418, 0.6908, 0.8398], ["O", 0.6055, 0.7691, 0.7709], ["N", 0.5284, 0.3827, 0.7307], ["O", 0.8202, 0.477, 0.8515], ["Zr", 0.5412, 0.5637, 0.7532], ["Ti", 0.2116, 0.718, 0.9297], ["O", 0.1919, 0.3469, 0.6702], ["Zr", 0.0144, 0.1797, 0.7478], ["O", 0.5478, 0.1824, 0.9125], ["N", 0.4879, 0.0035, 0.776], ["Zr", 0.8784, 0.0802, 0.8189], ["Zr", 0.6428, 0.0166, 0.6905], ["O", 0.003, 0.4937, 0.957], ["O", 0.4724, 0.5174, 0.9053], ["O", 0.9862, 0.7972, 0.8504], ["Zr", 0.9812, 0.6827, 0.7608], ["Zr", 0.674, 0.4989, 0.6953], ["O", 0.3343, 0.1867, 0.961], ["Zr", 0.852, 0.8497, 0.7001], ["Ti", 0.5007, 0.6783, 0.6916], ["N", 0.8595, 0.3655, 0.9056], ["Zr", 0.604, 0.7441, 0.8163], ["N", 0.3348, 0.0302, 0.7297], ["Zr", 0.6547, 0.6358, 0.9304], ["Ti", 0.0048, 0.826, 0.9323], ["O", 0.8428, 0.8669, 0.8144], ["Zr", 0.8595, 0.3349, 0.7019], ["Zr", 0.3259, 0.357, 0.6985], ["O", 0.9763, 0.0416, 0.8541], ["O", 0.3279, 0.187, 0.6718], ["Zr", 0.2863, 0.7396, 0.8187], ["N", 0.5045, 0.5144, 0.6734], ["N", 0.0177, 0.846, 0.7257], ["O", 0.5351, 0.3121, 0.8429], ["O", 0.6729, 0.8074, 0.9581], ["N", 0.6844, 0.1676, 0.7265], ["N", 0.1147, 0.8528, 0.7896], ["Zr", 0.5243, 0.9123, 0.8754], ["O", 0.6142, 0.1294, 0.8569], ["O", 0.686, 0.8892, 0.8585], ["Zr", 0.1977, 0.0369, 0.7629], ["O", 0.9847, 0.1445, 0.908], ["O", 0.4515, 0.7344, 0.8997], ["O", 0.8573, 0.5162, 0.7205], ["O", 0.8223, 0.1788, 0.6707], ["N", 0.8411, 0.1688, 0.9562], ["O", 0.2082, 0.3576, 0.9028], ["Zr", 0.1827, 0.5186, 0.7482], ["Zr", 0.1943, 0.0116, 0.6942], ["N", 0.1498, 0.6832, 0.7306], ["N", 0.6715, 0.8466, 0.6744], ["O", 0.2508, 0.3314, 0.8473], ["O", 0.1733, 0.8475, 0.6693], ["O", 0.1273, 0.9683, 0.9047], ["N", 0.0642, 0.091, 0.7907], ["O", 0.3069, 0.6854, 0.9581], ["O", 0.177, 0.3439, 0.9592], ["O", 0.7087, 0.3367, 0.9601], ["O", 0.0132, 0.9953, 0.6722], ["Ti", 0.9912, 0.5483, 0.8769], ["O", 0.2077, 0.0434, 0.8459], ["Zr", 0.3057, 0.3202, 0.8048], ["Zr", 0.6629, 0.9841, 0.7615], ["Zr", 0.3368, 0.5585, 0.8801], ["N", 0.6801, 0.2972, 0.7937], ["O", 0.9765, 0.9636, 0.9583], ["O", 0.6764, 0.6383, 0.8452], ["Zr", 0.4998, 0.1291, 0.8167], ["Ti", 0.8673, 0.337, 0.796], ["N", 0.0143, 0.6794, 0.9069], ["Ti", 0.8392, 0.4819, 0.9352], ["N", 0.3725, 0.5411, 0.7266], ["O", 0.5044, 0.0398, 0.9602], ["O", 0.5202, 0.8636, 0.7239]]}, "structure_after_r2scan": {"lattice_angstrom": [[9.567, 5.524, 0.0], [-9.567, 5.524, 0.0], [0.0, 0.0, 44.602]], "sites_fractional": [["Ga", 0.9992, 0.4992, 0.6282], ["Ga", 0.1683, 0.8364, 0.6266], ["Ga", 0.0014, 0.0014, 0.6298], ["Ga", 0.1686, 0.336, 0.6293], ["Ga", 0.3368, 0.6689, 0.6286], ["Ga", 0.3348, 0.1725, 0.6291], ["Ga", 0.4998, 0.5033, 0.63], ["Ga", 0.6662, 0.8341, 0.6309], ["Ga", 0.4984, 0.0015, 0.627], ["Ga", 0.67, 0.3351, 0.6293], ["Ga", 0.8342, 0.6694, 0.6304], ["Ga", 0.8336, 0.1687, 0.6287], ["N", 0.1682, 0.6677, 0.6151], ["N", 0.333, 0.005, 0.6142], ["N", 0.1663, 0.1677, 0.6149], ["N", 0.334, 0.5016, 0.6142], ["N", 0.5018, 0.8357, 0.614], ["N", 0.5025, 0.3364, 0.6155], ["N", 0.6675, 0.6691, 0.6151], ["N", 0.8346, 0.0016, 0.6158], ["N", 0.6679, 0.1693, 0.6141], ["N", 0.8347, 0.5029, 0.6144], ["N", 0.0003, 0.8352, 0.6144], ["N", 0.0009, 0.3338, 0.6149], ["Ga", 0.1672, 0.6665, 0.5709], ["Ga", 0.3335, 0.0013, 0.5705], ["Ga", 0.1663, 0.1665, 0.5712], ["Ga", 0.3338, 0.5001, 0.5709], ["Ga", 0.5009, 0.8333, 0.5708], ["Ga", 0.5006, 0.3342, 0.5714], ["Ga", 0.6669, 0.6671, 0.5715], ["Ga", 0.8332, 0.9997, 0.5715], ["Ga", 0.6672, 0.1676, 0.5707], ["Ga", 0.8332, 0.5008, 0.571], ["Ga", 0.999, 0.8333, 0.5709], ["Ga", 0.0004, 0.3332, 0.571], ["N", 0.0, 0.5, 0.5565], ["N", 0.1667, 0.8333, 0.5565], ["N", 0.0, 0.0, 0.5565], ["N", 0.1667, 0.3333, 0.5565], ["N", 0.3333, 0.6667, 0.5565], ["N", 0.3333, 0.1667, 0.5565], ["N", 0.5, 0.5, 0.5565], ["N", 0.6667, 0.8333, 0.5565], ["N", 0.5, 0.0, 0.5565], ["N", 0.6667, 0.3333, 0.5565], ["N", 0.8333, 0.6667, 0.5565], ["N", 0.8333, 0.1667, 0.5565], ["Ga", 0.0, 0.5, 0.5126], ["Ga", 0.1667, 0.8333, 0.5126], ["Ga", 0.0, 0.0, 0.5126], ["Ga", 0.1667, 0.3333, 0.5126], ["Ga", 0.3333, 0.6667, 0.5126], ["Ga", 0.3333, 0.1667, 0.5126], ["Ga", 0.5, 0.5, 0.5126], ["Ga", 0.6667, 0.8333, 0.5126], ["Ga", 0.5, 0.0, 0.5126], ["Ga", 0.6667, 0.3333, 0.5126], ["Ga", 0.8333, 0.6667, 0.5126], ["Ga", 0.8333, 0.1667, 0.5126], ["N", 0.1667, 0.6667, 0.4983], ["N", 0.3333, 1.0, 0.4983], ["N", 0.1667, 0.1667, 0.4983], ["N", 0.3333, 0.5, 0.4983], ["N", 0.5, 0.8333, 0.4983], ["N", 0.5, 0.3333, 0.4983], ["N", 0.6667, 0.6667, 0.4983], ["N", 0.8333, 1.0, 0.4983], ["N", 0.6667, 0.1667, 0.4983], ["N", 0.8333, 0.5, 0.4983], ["N", 0.0, 0.8333, 0.4983], ["N", 1.0, 0.3333, 0.4983], ["Ga", 0.1667, 0.6667, 0.4544], ["Ga", 0.3333, 1.0, 0.4544], ["Ga", 0.1667, 0.1667, 0.4544], ["Ga", 0.3333, 0.5, 0.4544], ["Ga", 0.5, 0.8333, 0.4544], ["Ga", 0.5, 0.3333, 0.4544], ["Ga", 0.6667, 0.6667, 0.4544], ["Ga", 0.8333, 1.0, 0.4544], ["Ga", 0.6667, 0.1667, 0.4544], ["Ga", 0.8333, 0.5, 0.4544], ["Ga", 0.0, 0.8333, 0.4544], ["Ga", 1.0, 0.3333, 0.4544], ["N", 0.0, 0.5, 0.44], ["N", 0.1667, 0.8333, 0.44], ["N", 0.0, 0.0, 0.44], ["N", 0.1667, 0.3333, 0.44], ["N", 0.3333, 0.6667, 0.44], ["N", 0.3333, 0.1667, 0.44], ["N", 0.5, 0.5, 0.44], ["N", 0.6667, 0.8333, 0.44], ["N", 0.5, 0.0, 0.44], ["N", 0.6667, 0.3333, 0.44], ["N", 0.8333, 0.6667, 0.44], ["N", 0.8333, 0.1667, 0.44], ["Ga", 0.0, 0.5, 0.3961], ["Ga", 0.1667, 0.8333, 0.3961], ["Ga", 0.0, 0.0, 0.3961], ["Ga", 0.1667, 0.3333, 0.3961], ["Ga", 0.3333, 0.6667, 0.3961], ["Ga", 0.3333, 0.1667, 0.3961], ["Ga", 0.5, 0.5, 0.3961], ["Ga", 0.6667, 0.8333, 0.3961], ["Ga", 0.5, 0.0, 0.3961], ["Ga", 0.6667, 0.3333, 0.3961], ["Ga", 0.8333, 0.6667, 0.3961], ["Ga", 0.8333, 0.1667, 0.3961], ["N", 0.1667, 0.6667, 0.3818], ["N", 0.3333, 1.0, 0.3818], ["N", 0.1667, 0.1667, 0.3818], ["N", 0.3333, 0.5, 0.3818], ["N", 0.5, 0.8333, 0.3818], ["N", 0.5, 0.3333, 0.3818], ["N", 0.6667, 0.6667, 0.3818], ["N", 0.8333, 1.0, 0.3818], ["N", 0.6667, 0.1667, 0.3818], ["N", 0.8333, 0.5, 0.3818], ["N", 0.0, 0.8333, 0.3818], ["N", 1.0, 0.3333, 0.3818], ["H", 0.3333, 1.0, 0.3589], ["H", 0.1667, 0.1667, 0.3589], ["H", 0.3333, 0.5, 0.3589], ["H", 0.5, 0.8333, 0.3589], ["H", 0.6667, 0.6667, 0.3589], ["H", 0.6667, 0.1667, 0.3589], ["H", 0.8333, 0.5, 0.3589], ["H", 0.0, 0.8333, 0.3589], ["H", 1.0, 0.3333, 0.3589], ["Ga", 0.0012, 0.4981, 0.9991], ["Ga", 0.1659, 0.8319, 0.9976], ["Ga", 0.9977, 0.9944, 0.9996], ["Ga", 0.1656, 0.3324, 0.0009], ["Ga", 0.3294, 0.6667, 0.9981], ["Ga", 0.3322, 0.1661, 0.0021], ["Ga", 0.5005, 0.4979, 0.0028], ["Ga", 0.664, 0.827, 0.9994], ["Ga", 0.4982, 0.0002, 0.0013], ["Ga", 0.6686, 0.3309, 0.0016], ["Ga", 0.8343, 0.6641, 1.0], ["Ga", 0.8343, 0.1656, 0.9991], ["N", 0.1645, 0.6661, 0.0139], ["N", 0.3302, 0.9975, 0.0146], ["N", 0.1628, 0.1638, 0.0145], ["N", 0.3331, 0.5017, 0.0141], ["N", 0.4986, 0.8314, 0.0131], ["N", 0.5019, 0.331, 0.0154], ["N", 0.6687, 0.6645, 0.0148], ["N", 0.8311, 0.9963, 0.0138], ["N", 0.6676, 0.1642, 0.0151], ["N", 0.8352, 0.499, 0.0144], ["N", 0.9999, 0.83, 0.0141], ["N", 0.9996, 0.3323, 0.0144], ["Ga", 0.1662, 0.6669, 0.0575], ["Ga", 0.3323, 0.9988, 0.0582], ["Ga", 0.1654, 0.166, 0.0583], ["Ga", 0.3328, 0.5009, 0.0581], ["Ga", 0.4997, 0.8327, 0.0576], ["Ga", 0.5006, 0.3329, 0.0589], ["Ga", 0.6679, 0.6672, 0.0584], ["Ga", 0.8331, 0.9997, 0.0576], ["Ga", 0.6672, 0.1663, 0.0585], ["Ga", 0.8343, 0.5005, 0.0581], ["Ga", 0.0005, 0.8329, 0.0578], ["Ga", 0.9995, 0.3334, 0.0581], ["N", 0.0, 0.5, 0.0726], ["N", 0.1667, 0.8333, 0.0726], ["N", 0.0, 0.0, 0.0726], ["N", 0.1667, 0.3333, 0.0726], ["N", 0.3333, 0.6667, 0.0726], ["N", 0.3333, 0.1667, 0.0726], ["N", 0.5, 0.5, 0.0726], ["N", 0.6667, 0.8333, 0.0726], ["N", 0.5, 0.0, 0.0726], ["N", 0.6667, 0.3333, 0.0726], ["N", 0.8333, 0.6667, 0.0726], ["N", 0.8333, 0.1667, 0.0726], ["Ga", 0.0, 0.5, 0.1165], ["Ga", 0.1667, 0.8333, 0.1165], ["Ga", 0.0, 0.0, 0.1165], ["Ga", 0.1667, 0.3333, 0.1165], ["Ga", 0.3333, 0.6667, 0.1165], ["Ga", 0.3333, 0.1667, 0.1165], ["Ga", 0.5, 0.5, 0.1165], ["Ga", 0.6667, 0.8333, 0.1165], ["Ga", 0.5, 0.0, 0.1165], ["Ga", 0.6667, 0.3333, 0.1165], ["Ga", 0.8333, 0.6667, 0.1165], ["Ga", 0.8333, 0.1667, 0.1165], ["N", 0.1667, 0.6667, 0.1308], ["N", 0.3333, 1.0, 0.1308], ["N", 0.1667, 0.1667, 0.1308], ["N", 0.3333, 0.5, 0.1308], ["N", 0.5, 0.8333, 0.1308], ["N", 0.5, 0.3333, 0.1308], ["N", 0.6667, 0.6667, 0.1308], ["N", 0.8333, 1.0, 0.1308], ["N", 0.6667, 0.1667, 0.1308], ["N", 0.8333, 0.5, 0.1308], ["N", 0.0, 0.8333, 0.1308], ["N", 1.0, 0.3333, 0.1308], ["Ga", 0.1667, 0.6667, 0.1747], ["Ga", 0.3333, 1.0, 0.1747], ["Ga", 0.1667, 0.1667, 0.1747], ["Ga", 0.3333, 0.5, 0.1747], ["Ga", 0.5, 0.8333, 0.1747], ["Ga", 0.5, 0.3333, 0.1747], ["Ga", 0.6667, 0.6667, 0.1747], ["Ga", 0.8333, 1.0, 0.1747], ["Ga", 0.6667, 0.1667, 0.1747], ["Ga", 0.8333, 0.5, 0.1747], ["Ga", 0.0, 0.8333, 0.1747], ["Ga", 1.0, 0.3333, 0.1747], ["N", 0.0, 0.5, 0.189], ["N", 0.1667, 0.8333, 0.189], ["N", 0.0, 0.0, 0.189], ["N", 0.1667, 0.3333, 0.189], ["N", 0.3333, 0.6667, 0.189], ["N", 0.3333, 0.1667, 0.189], ["N", 0.5, 0.5, 0.189], ["N", 0.6667, 0.8333, 0.189], ["N", 0.5, 0.0, 0.189], ["N", 0.6667, 0.3333, 0.189], ["N", 0.8333, 0.6667, 0.189], ["N", 0.8333, 0.1667, 0.189], ["Ga", 0.0, 0.5, 0.2329], ["Ga", 0.1667, 0.8333, 0.2329], ["Ga", 0.0, 0.0, 0.2329], ["Ga", 0.1667, 0.3333, 0.2329], ["Ga", 0.3333, 0.6667, 0.2329], ["Ga", 0.3333, 0.1667, 0.2329], ["Ga", 0.5, 0.5, 0.2329], ["Ga", 0.6667, 0.8333, 0.2329], ["Ga", 0.5, 0.0, 0.2329], ["Ga", 0.6667, 0.3333, 0.2329], ["Ga", 0.8333, 0.6667, 0.2329], ["Ga", 0.8333, 0.1667, 0.2329], ["N", 0.1667, 0.6667, 0.2473], ["N", 0.3333, 1.0, 0.2473], ["N", 0.1667, 0.1667, 0.2473], ["N", 0.3333, 0.5, 0.2473], ["N", 0.5, 0.8333, 0.2473], ["N", 0.5, 0.3333, 0.2473], ["N", 0.6667, 0.6667, 0.2473], ["N", 0.8333, 1.0, 0.2473], ["N", 0.6667, 0.1667, 0.2473], ["N", 0.8333, 0.5, 0.2473], ["N", 0.0, 0.8333, 0.2473], ["N", 1.0, 0.3333, 0.2473], ["H", 0.3333, 1.0, 0.2701], ["H", 0.1667, 0.1667, 0.2701], ["H", 0.3333, 0.5, 0.2701], ["H", 0.5, 0.8333, 0.2701], ["H", 0.6667, 0.6667, 0.2701], ["H", 0.6667, 0.1667, 0.2701], ["H", 0.8333, 0.5, 0.2701], ["H", 0.0, 0.8333, 0.2701], ["H", 1.0, 0.3333, 0.2701], ["O", 0.6608, 0.008, 0.9128], ["Zr", 0.3356, 0.0448, 0.9293], ["Zr", 0.1749, 0.8562, 0.8692], ["O", 0.4961, 0.0047, 0.6678], ["Zr", 0.8227, 0.9788, 0.9337], ["O", 0.8339, 0.6473, 0.9572], ["O", 0.504, 0.4887, 0.9616], ["Zr", 0.6546, 0.3058, 0.8771], ["O", 0.3631, 0.6736, 0.6695], ["O", 0.8485, 0.1605, 0.7761], ["O", 0.1396, 0.5309, 0.9025], ["O", 0.7767, 0.5915, 0.7793], ["Ti", 0.0334, 0.9217, 0.8179], ["N", 0.319, 0.8771, 0.9034], ["Zr", 0.3392, 0.3475, 0.9347], ["N", 0.4935, 0.4877, 0.7983], ["O", 0.1809, 0.3576, 0.7754], ["Zr", 0.6666, 0.4743, 0.8157], ["O", 0.3236, 0.2016, 0.9041], ["O", 0.9919, 0.4955, 0.67], ["O", 0.6735, 0.6691, 0.7199], ["N", 0.1644, 0.8419, 0.9546], ["Zr", 0.146, 0.1577, 0.8786], ["Zr", 0.8142, 0.8107, 0.8646], ["O", 0.3645, 0.9106, 0.8411], ["N", 0.3617, 0.1692, 0.788], ["Zr", 0.0214, 0.6681, 0.6927], ["Zr", 0.5296, 0.1985, 0.748], ["O", 0.6888, 0.3507, 0.6708], ["O", 0.6707, 0.9564, 0.8077], ["N", 0.1253, 0.6518, 0.8507], ["Zr", 0.021, 0.3298, 0.9272], ["O", 0.2976, 0.6864, 0.7753], ["O", 0.6921, 0.479, 0.9111], ["O", 0.904, 0.2684, 0.8281], ["O", 0.8268, 0.996, 0.7298], ["Zr", 0.3414, 0.8457, 0.7428], ["O", 0.991, 0.4998, 0.7794], ["O", 0.1678, 0.1537, 0.726], ["N", 0.0151, 0.3368, 0.726], ["N", 0.842, 0.6763, 0.6731], ["Ti", 0.6643, 0.1492, 0.9392], ["N", 0.8153, 0.8041, 0.9102], ["N", 0.3938, 0.6528, 0.8368], ["O", 0.5967, 0.7567, 0.7713], ["N", 0.5197, 0.3729, 0.7297], ["O", 0.8124, 0.467, 0.852], ["Zr", 0.5357, 0.5534, 0.7534], ["Ti", 0.2105, 0.7126, 0.9288], ["O", 0.186, 0.3402, 0.6699], ["Zr", 0.006, 0.1713, 0.747], ["O", 0.5403, 0.1695, 0.9117], ["N", 0.4809, 0.993, 0.7758], ["Zr", 0.8778, 0.0752, 0.8179], ["Zr", 0.6402, 0.0085, 0.6915], ["O", 0.9974, 0.4874, 0.957], ["O", 0.4662, 0.5136, 0.9052], ["O", 0.9764, 0.7879, 0.8508], ["Zr", 0.9686, 0.6699, 0.7604], ["Zr", 0.6683, 0.4933, 0.6951], ["O", 0.3304, 0.1831, 0.9611], ["Zr", 0.8455, 0.8414, 0.6997], ["Ti", 0.4937, 0.6699, 0.6914], ["N", 0.8491, 0.3545, 0.9064], ["Zr", 0.5905, 0.7294, 0.817], ["N", 0.3267, 0.0217, 0.7298], ["Zr", 0.6487, 0.6282, 0.9303], ["Ti", 0.0006, 0.8166, 0.932], ["O", 0.8356, 0.8586, 0.815], ["Zr", 0.8525, 0.3293, 0.7014], ["Zr", 0.3185, 0.3488, 0.6984], ["O", 0.9617, 0.0318, 0.855], ["O", 0.3219, 0.1792, 0.6714], ["Zr", 0.2764, 0.7235, 0.8185], ["N", 0.4985, 0.5073, 0.6731], ["N", 0.0099, 0.8346, 0.7249], ["O", 0.5287, 0.3021, 0.8426], ["O", 0.6665, 0.8011, 0.9582], ["N", 0.678, 0.1645, 0.7258], ["N", 0.1024, 0.8423, 0.7891], ["Zr", 0.5207, 0.9156, 0.8782], ["O", 0.6071, 0.1207, 0.8563], ["O", 0.6581, 0.8614, 0.8595], ["Zr", 0.1906, 0.0286, 0.7632], ["O", 0.9769, 0.1372, 0.9083], ["O", 0.4282, 0.7242, 0.8983], ["O", 0.8504, 0.5098, 0.72], ["O", 0.8163, 0.1723, 0.6706], ["N", 0.8348, 0.1617, 0.9564], ["O", 0.2009, 0.3482, 0.9026], ["Zr", 0.1772, 0.5101, 0.7471], ["Zr", 0.1894, 0.0055, 0.6944], ["N", 0.142, 0.6739, 0.73], ["N", 0.6657, 0.8382, 0.6741], ["O", 0.2343, 0.3131, 0.8468], ["O", 0.1681, 0.8415, 0.669], ["O", 0.1199, 0.96, 0.9046], ["N", 0.0571, 0.0828, 0.7907], ["O", 0.3047, 0.6803, 0.9576], ["O", 0.1719, 0.3396, 0.9592], ["O", 0.7005, 0.329, 0.9603], ["O", 0.0071, 0.9882, 0.672], ["Ti", 0.9829, 0.5395, 0.8768], ["O", 0.1959, 0.0311, 0.8458], ["Zr", 0.2936, 0.3094, 0.8046], ["Zr", 0.6544, 0.9687, 0.7624], ["Zr", 0.3245, 0.547, 0.8793], ["N", 0.6703, 0.2857, 0.7927], ["O", 0.9732, 0.9597, 0.9586], ["O", 0.6717, 0.6292, 0.844], ["Zr", 0.4897, 0.1149, 0.816], ["Ti", 0.8571, 0.3249, 0.794], ["N", 0.0083, 0.6734, 0.9068], ["Ti", 0.8315, 0.4728, 0.9354], ["N", 0.3676, 0.5323, 0.7259], ["O", 0.5003, 0.0371, 0.9603], ["O", 0.5135, 0.8548, 0.724]]}, "definitions": "The barrier for holes is the channel's valence edge less the insulator's, and that for electrons is the insulator's conduction edge less the channel's. By our own rule, the glass's valence edge passes over one filled level for every 20 anions, which in oxides usually puts it 0.2 to 0.7 eV under the highest, and with nitrogen can put it further. Its conduction edge passes over up to as many empty levels that are spread over fewer than ten atoms.", "run_times": ["r²SCAN and HSE06 on the channel's crystal (4 atoms): 11 s on 16 vCPUs (Intel Xeon).", "melt, quench and vibrations of the glass with PET-MAD, 6 runs (104 atoms): 1,680 to 4,623 s each on 4 vCPUs (AMD EPYC).", "r²SCAN relaxation of the glass in the DFT code, 6 runs (104 atoms): 252 to 1,016 s each on 16 vCPUs (Intel Xeon).", "levels of the glass in the DFT code, once with HSE06 and twice with dielectric-dependent PBE0, 6 runs (104 atoms): 358 to 567 s each on 16 vCPUs (Intel Xeon).", "melt and quench of the insulator on the channel with PET-MAD, 10 runs (285 atoms): 1,431 to 3,702 s each on 16 vCPUs (AMD EPYC).", "r²SCAN relaxation of the stack in the DFT code, 10 runs (375 atoms): 422 to 1,217 s each on 16 vCPUs (Intel Xeon)."]}